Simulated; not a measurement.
{"formula": "Ta2VB2", "space_group": "P4/mbm", "property": "relaxed structure and formation energy", "method": {"name": "r²SCAN", "program": "dft", "known_error": "On alloys and other crystals with few anions or none in our tests, it missed measured formation enthalpies by 0.05 eV per atom and volumes by 1.5% on average. Its competing phases and elements may have used any of our builds. Put on one zero, their energies agreed within 0.13 meV per atom in nine of ten, but about one magnetic run in fifty ended in another state."}, "notes": ["A learned potential took the relaxation's first steps, and DFT finished it. No distortion of lower symmetry was looked for, except any that an order of spins or orbitals brings, so the crystal may be unstable against one.", "The values with spin–orbit coupling rest on a further run, with no atom moved. All the others leave it out.", "The hull is built from a list of measured and predicted phases of these elements, in the same method. Most of those were relaxed by a learned potential and then loosely by DFT, which in a few left the potential's cell as it was.", "In our tests the cohesive energies of 22 transition metals missed by 0.4 eV per atom on average, and a compound carries its elements' errors in proportion.", "The states at the Fermi level are averaged over about 0.1 eV.", "The formation energy is relative to bcc Ta, bcc V and α-rhombohedral B.", "Our list of phases has no other structure of this formula, so none was compared."], "structure": {"cell": {"a": 5.993, "c": 3.237}, "sites": [["Ta", "4g", 0.1805, 0.6805, 0], ["V", "2b", 0, 0, 0.5], ["B", "4h", 0.3902, 0.8902, 0.5]], "relaxed_in": "r²SCAN", "before_relaxation": {"source": "a calculated one from the Open Quantum Materials Database", "space_group": "P4/mbm", "cell": {"a": 6.01, "c": 3.247}, "sites": [["Ta", "4g", 0.1806, 0.6806, 0], ["V", "2b", 0, 0, 0.5], ["B", "4h", 0.3905, 0.8905, 0.5]]}}, "values": {"formation_energy_eV_per_atom": -0.822, "energy_above_hull_meV_per_atom": 0, "cohesive_energy_eV_per_atom": 7.41, "band_gap_eV": 0.0, "states_at_fermi_level_per_eV_per_atom": 0.29, "unenhanced_sommerfeld_coefficient_mJ_per_K2_per_mol_of_atoms": 0.68, "density_g_per_cm3": 12.41, "volume_Å3_per_atom": 11.63, "magnetic_order": "none", "formation_energy_with_spin_orbit_eV_per_atom": -0.821, "band_gap_with_spin_orbit_eV": 0.0, "states_at_fermi_level_with_spin_orbit_per_eV_per_atom": 0.29, "dimensions_of_bonding": 3, "is_polar": false, "nearest_neighbours_Å": {"B–B": 1.86, "Ta–B": 2.4, "V–B": 2.43}, "neighbours": {"Ta": "6 B (2 at 2.40 and 4 at 2.41 Å), 4 V at 2.73 Å and 7 Ta (1 at 3.06, 4 at 3.11 and 2 at 3.24 Å)", "V": "4 B at 2.43 Å, 8 Ta at 2.73 Å and 2 V at 3.24 Å", "B": "1 B at 1.86 Å, 6 Ta (2 at 2.40 and 4 at 2.41 Å) and 2 V at 2.43 Å"}, "lowest_mixture_of_other_formulas": [{"formula": "Ta3V3B4", "space_group": "Amm2", "share_of_atoms": 0.667, "formation_energy_eV_per_atom": -0.789, "structure_is_from": "Alexandria"}, {"formula": "Ta3B2", "space_group": "P4/mbm", "share_of_atoms": 0.333, "formation_energy_eV_per_atom": -0.741, "structure_is_from": "the Materials Project"}], "energy_above_that_mixture_meV_per_atom": -49}, "notes_on_the_results": {"notes": ["The relaxed crystal is itself among the listed phases, one built by analogy with a form of Ta₂CrB₂.", "No lower state came from starting with parallel or opposed spins."]}, "run_times": {"relaxation_and_ground_state": ["The learned potential PET-OMat, first guess at the structure, which DFT may not use (10 atoms): 10 s on 4 vCPUs (Intel Xeon).", "r²SCAN single point, 11 runs: from 6 s (10 atoms, 252 k-points, light settings) to 24 s (20 atoms, 150 k-points, spin-polarised, light settings) on 4 vCPUs (AMD EPYC), summing to 2.3 min.", "r²SCAN single point, 2 runs (20 atoms, spin-polarised, light settings): 8 s (192 k-points) and 11 s (126 k-points) on 16 vCPUs (AMD EPYC).", "r²SCAN relaxation (10 atoms, 350 k-points, 6 steps): 13 s on 4 vCPUs (AMD EPYC).", "r²SCAN relaxation (10 atoms, 720 k-points, 4 steps): 9 s on 16 vCPUs (AMD EPYC).", "r²SCAN single point with band energies (10 atoms, 384 k-points, bands at 198 k-points): 7 s on 16 vCPUs (AMD EPYC).", "r²SCAN single point with density of states (10 atoms, 225 k-points, 1,800-point k-mesh for the density of states): 14 s on 4 vCPUs (AMD EPYC).", "r²SCAN+SOC single point with density of states (10 atoms, 225 k-points, 1,800-point k-mesh for the density of states): 20 s on 16 vCPUs (AMD EPYC).", "Together these used 26 vCPU-minutes."]}}